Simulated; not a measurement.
{"formula": "Ru2MnAl", "space_group": "P4/mmm", "property": "magnetic moments under pressure", "method": {"name": "r²SCAN, from cells of slightly less and more volume with the shape and atoms relaxed, at 0 K", "program": "dft", "known_error": "In our tests of r²SCAN on three strongly magnetic metals, the net moment's fall with pressure was within 12% of the measured one in two of them, but three times too small in YFe₂, and in 29 crystals whose d ln m/d ln V was 1 or more, another meta-GGA found no magnetic order in half, and typically differed by a factor of two in the rest."}, "notes": ["The remaining notes are on the crystal's structure and ground state.", "r²SCAN can give a metal moments that are too large, or that the real one lacks, and can choose the wrong order."], "values": {"log_moment_slope_with_log_volume": 1.03, "hydrostatic_bulk_modulus_GPa": 215}, "structure": {"cell": {"a": 4.222, "c": 2.973}, "sites": [["Ru", "2e", 0, 0.5, 0.5], ["Mn", "1a", 0, 0, 0], ["Al", "1c", 0.5, 0.5, 0]], "relaxed_in": "r²SCAN", "starting_structure": "a calculated one from the Open Quantum Materials Database"}, "ground_state": {"method": "r²SCAN", "program": "dft", "energy_above_hull_meV_per_atom": 24, "magnetic_order": "antiferromagnetic"}, "notes_on_the_results": {"notes": ["With 2% less and more volume (steps of 0.02 in ln V), and the shape and atoms relaxed, in the same magnetic order, the pressure changes by +4.51 and −4.11 GPa, which is a bulk modulus of 215 GPa. Each 1% of volume changes a by 0.33% and c by 0.35%.", "The integral of the spin density's size, which is 0.99 μB per atom, changes by −2.07% when squeezed and by +2.06% when stretched, so d ln m/d ln V is 1.03.", "The remaining notes are on the crystal's structure and ground state.", "The crystal lies 24 meV per atom above another structure of this formula, one from the Materials Project in space group Fm-3m."]}, "run_times": {"this_property": ["r²SCAN relaxation in a fixed cell, 5 runs (8 atoms, 864 k-points, spin-polarised, 1 step): 8 to 16 s each on 16 vCPUs (Intel Xeon), summing to 58 s."]}}